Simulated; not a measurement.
{"formula": "BaCuGaF6", "space_group": "C2", "property": "Seebeck coefficient against doping and temperature", "of": {"carriers": "electrons"}, "method": {"name": "Boltzmann equation at a constant relaxation time, on r²SCAN's bands with spin–orbit coupling", "program": "The DFT code and BoltzTraP2 26.3.1", "known_error": "In our only tests with gaps over 1 eV in r²SCAN, on three oxides and TiCoSb, whose gaps reach 2.2 eV, it fell short of all 14 measured coefficients, typically by a third."}, "notes": ["BoltzTraP2 interpolated the bands from 170 k-points that symmetry leaves distinct, and misses further points near the edges by about 1 meV.", "Each mass is that of one parabolic band with as many electrons and the same conductivity or Seebeck coefficient.", "The values without an axis are for grains of all orientations side by side. In so low a symmetry the axes are the conductivity's principal ones, which are found anew at each doping and temperature.", "While one sign of carrier conducts, the coefficient depends on how the relaxation time changes with energy, and not on its length. The second set of values has scattering in proportion to the density of states, which in doped crystals missed measurements by more, nearly always falling short, and sometimes had the wrong sign.", "The highest power factor is sought among the dopings of 10¹⁷ to 10²¹ per cm³ that give the coefficient the carriers' own sign, and leave the Fermi level within 0.5 eV of the gap.", "Doping only moves the Fermi level in the static crystal's bands, which is crude at 10²¹ per cm³. Phonon drag and polarons are left out, and whether the crystal can be so doped or so heated isn't calculated.", "The remaining notes are on the crystal's structure and ground state.", "r²SCAN puts Cu's and Ag's filled d levels too high, so such a compound's gap is typically 1 to 2 eV too narrow, and can close."], "caution": "Some of these results are doubtful; see the notes after them.", "structure": {"cell": {"a": 5.566, "b": 9.66, "c": 5.245, "beta": 92.63}, "sites": [["Ba", "2a", 0, 0, 0], ["Cu", "2b", 0, 0.3341, 0.5], ["Ga", "2b", 0, 0.678, 0.5], ["F", "4c", 0.1785, 0.543, 0.3359], ["F", "4c", 0.1846, 0.821, 0.3366], ["F", "4c", 0.2258, 0.693, 0.7764]], "relaxed_in": "r²SCAN", "starting_structure": "a calculated one from the Alexandria database"}, "values": {"net_doping_per_cm3": [1e+18, 1e+19, 1e+20, 1e+21], "seebeck_coefficient_microvolt_per_K": {"300 K": [-441, -247, -88, null], "600 K": [-530, -334, -152, null], "900 K": [-583, -386, -197, null]}, "seebeck_coefficient_with_scattering_by_density_of_states_microvolt_per_K": {"300 K": [-392, -203, -61, null], "600 K": [-483, -288, -114, null], "900 K": [-536, -339, -154, null]}, "seebeck_coefficient_by_axis_microvolt_per_K": {"best conducting": {"300 K": [-440, -247, -88, null], "600 K": [-530, -333, -151, null], "900 K": [-583, -385, -196, null]}, "second": {"300 K": [-441, -247, -88, null], "600 K": [-531, -334, -152, null], "900 K": [-584, -386, -197, null]}, "third": {"300 K": [-441, -247, -88, null], "600 K": [-530, -334, -152, null], "900 K": [-583, -386, -197, null]}}, "conductivity_over_relaxation_time_1e18_per_ohm_m_s": {"300 K": [0.042, 0.42, 4.2, null], "600 K": [0.042, 0.42, 4.1, null], "900 K": [0.041, 0.41, 4.1, null]}, "conductivity_over_relaxation_time_by_axis_1e18_per_ohm_m_s": {"best conducting": {"300 K": [0.049, 0.49, 4.8, null], "600 K": [0.048, 0.48, 4.8, null], "900 K": [0.048, 0.48, 4.7, null]}, "second": {"300 K": [0.04, 0.4, 4.0, null], "600 K": [0.04, 0.4, 3.9, null], "900 K": [0.039, 0.39, 3.9, null]}, "third": {"300 K": [0.038, 0.37, 3.7, null], "600 K": [0.037, 0.37, 3.6, null], "900 K": [0.036, 0.36, 3.6, null]}}, "fermi_level_above_the_conduction_band_bottom_eV": {"300 K": [-0.07, 0.0, 0.11, null], "600 K": [-0.19, -0.06, 0.09, null], "900 K": [-0.33, -0.15, 0.06, null]}, "conductivity_mass_in_electron_masses": {"300 K": [0.67, 0.67, 0.68, null], "600 K": [0.68, 0.68, 0.68, null], "900 K": [0.69, 0.69, 0.69, null]}, "seebeck_mass_in_electron_masses": {"300 K": [0.66, 0.66, 0.67, null], "600 K": [0.67, 0.67, 0.67, null], "900 K": [0.67, 0.67, 0.67, null]}, "highest_power_factor_over_relaxation_time_1e10_W_per_m_K2_s": {"300 K": 3.4, "600 K": 9.6, "900 K": 17}, "doping_at_that_power_factor_per_cm3": {"300 K": 5e+19, "600 K": 1e+20, "900 K": 2e+20}, "seebeck_coefficient_at_that_power_factor_microvolt_per_K": {"300 K": -133, "600 K": -134, "900 K": -136}, "gap_of_these_bands_eV": 1.76}, "ground_state": {"method": "r²SCAN", "program": "dft", "energy_above_hull_meV_per_atom": 127, "magnetic_order": "none"}, "notes_on_the_results": {"notes": ["The bands have a gap of 1.76 eV, against a gap of 1.78 eV without spin–orbit coupling.", "Within 0.3 eV of their bottom, the conduction bands have minima at Γ (one valley).", "A null Seebeck coefficient at one doping is where the Fermi level would lie over 0.5 eV beyond the gap, which wasn't calculated."]}, "run_times": {"this_property": ["r²SCAN+SOC single point with band energies, 3 runs (9 atoms, 64 k-points): from 11 s (bands at 34 k-points) to 26 s (bands at 86 k-points) on 16 vCPUs (Intel Xeon), summing to 55 s.", "BoltzTraP2, band interpolation and Boltzmann transport (9 atoms, 12 bands, 170 irreducible k-points): 9 s on 4 vCPUs (AMD EPYC).", "BoltzTraP2, band interpolation and search for valleys (9 atoms, 12 bands, 170 irreducible k-points): 4 s on 4 vCPUs (AMD EPYC).", "Together these used 16 vCPU-minutes."]}}